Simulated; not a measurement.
{"formula": "Sc2ZrPt3", "space_group": "Cmmm", "property": "electric field gradients and quadrupole couplings", "method": {"name": "r²SCAN", "program": "dft", "known_error": "These runs use's own PAW data, which differ from the ground state's."}, "notes": ["The gradients are for atoms at rest. Vzz is the tensor's principal value of largest size. A coupling is the size of eQVzz/h, for the isotope's tabulated quadrupole moment Q (Stone, IAEA, INDC(NDS)-0833, 2021). A site's number counts its element's sites in the structure's order.", "Spin–orbit coupling is left out, which can move the gradients at and beside Pt. In our tests it moved some heavy elements' by next to nothing, and Bi's in Bi₂Se₃ by over half."], "caution": "Some of these results are doubtful; see the notes after them.", "structure": {"cell": {"a": 4.693, "b": 14.122, "c": 3.276}, "sites": [["Sc", "4i", 0, 0.3312, 0], ["Zr", "2a", 0, 0, 0], ["Pt", "2c", 0.5, 0, 0.5], ["Pt", "4j", 0, 0.165, 0.5]], "relaxed_in": "r²SCAN", "starting_structure": "a calculated one from the Alexandria database"}, "values": {"sites": {"Sc": {"Vzz_1e21_V_per_m2": 0.37, "asymmetry": 0.64, "isotope": "45Sc", "quadrupole_coupling_size_MHz": 1.99, "highest_NQR_line_MHz": 0.409}, "Zr": {"Vzz_1e21_V_per_m2": -1.15, "asymmetry": 0.91, "isotope": "91Zr", "quadrupole_coupling_size_MHz": 4.89, "highest_NQR_line_MHz": 1.31}, "Pt1": {"Vzz_1e21_V_per_m2": -1.43, "asymmetry": 0.07, "Vzz_axis": "along a"}, "Pt2": {"Vzz_1e21_V_per_m2": 1.39, "asymmetry": 0.16, "Vzz_axis": "along a"}}}, "ground_state": {"method": "r²SCAN", "program": "dft", "energy_above_hull_meV_per_atom": 90, "magnetic_order": "none"}, "notes_on_the_results": {"notes": ["At Pt1, a coarser mesh of k-points changes the gradient by 7%.", "At Pt2, a coarser mesh of k-points changes the gradient by 7%.", "By Löwdin's projections in the DFT code, Pt1's d orbitals hold 9.00 electrons, and dxy + dx²−y² − (dxz + dyz)/2 − dz² is +0.05, with z along the axis of Vzz; Pt2's d orbitals hold 9.02 electrons, and dxy + dx²−y² − (dxz + dyz)/2 − dz² is −0.02, with z along the axis of Vzz. These counts move charge from anions to cations, so they compare only between sites with like neighbours, and to about 0.03 electron. A positive imbalance makes Vzz more positive, but uneven p orbitals, which aren't counted, often outweigh it.", "The gradient at Pt1 and Pt2 is what is left of large parts that cancel.", "At Sc and Zr, a coarser mesh of k-points may change the gradient by up to a quarter, or by 0.04 × 10²¹ V/m² where it is small.", "We haven't compared a gradient at Pt1 and Pt2 with measurement, so the known error doesn't cover it.", "Where the asymmetry is near 1, Vzz's sign and axis say little."]}, "run_times": {"this_property": ["r²SCAN single point with electric field gradients (6 atoms, 3,900 k-points): 64 s on 4 vCPUs (Intel Xeon).", "r²SCAN single point with electric field gradients on a coarser k-mesh as a check (6 atoms, 1,800 k-points): 34 s on 4 vCPUs (Intel Xeon).", "r²SCAN single point (6 atoms, 864 k-points): 26 s on 4 vCPUs (AMD EPYC).", "Together these used 8.3 vCPU-minutes."]}}